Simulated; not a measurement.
{"formula": "Sr(NO3)2", "space_group": "Pa-3", "property": "the elastic constants, and the bulk, shear and Young's moduli", "method": {"name": "small strains, starting from the crystal as relaxed in rVV10", "program": "VASP 6.6.1", "run_in": "rVV10", "as_run": ["VASP strained the relaxed crystal, in rVV10."], "in_general": "The cell is strained slightly along each independent direction, its atoms are relaxed, and the elastic constants are read from the stresses, in the ground state's own method and magnetic order. The moduli are Hill's means for a dense polycrystal at 0 K. They say how a perfect crystal gives at first, and nothing of when it yields or breaks. Our DFT code, VASP or ABINIT gives the forces and stresses, and our own scripts fit the constants to them. Outside our DFT code they also relax the atoms, and they correct VASP's stress for its cutoff."}, "notes": ["VASP strained the relaxed crystal, in rVV10."], "values": {"bulk_modulus_in_GPa": 38, "shear_modulus_in_GPa": 13, "Young's_modulus_in_GPa": 36}, "structure": {"cell": {"a": 7.78}, "sites": [["Sr", "4a", 0, 0, 0], ["N", "8c", 0.344, 0.344, 0.344], ["O", "24d", 0.0231, 0.7274, 0.7821]], "relaxed_in": "rVV10", "starting_structure": "a measured one from the Crystallography Open Database"}, "notes_on_the_results": {"notes": ["Elastic constants in GPa (atoms relaxed under strains of about 1%): C₁₁ = 48.7, C₁₂ = 32.8, C₄₄ = 19.2.", "A polycrystal, by Hill's mean: bulk modulus 38.1 GPa, shear modulus 13.5 GPa, Young's modulus 36.2 GPa, Poisson's ratio 0.34."]}, "run_times": {"this_calculation": ["The learned potential PET-OMat, finite-difference Hessian to precondition DFT's relaxation, 3 runs (36 atoms): 14 to 16 s each on 4 vCPUs (AMD EPYC), summing to 46 s.", "VASP, rVV10 relaxation in a fixed cell for the elastic constants, 3 runs (36 atoms, 54 k-points): from 3.9 min (2 steps) to 14 min (4 steps) on 32 vCPUs (AMD EPYC), summing to 26 min.", "Together these used 14 vCPU-hours."]}}